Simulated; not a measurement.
{"formula": "MnPaF6", "space_group": "R-3", "property": "relaxed structure and formation energy", "method": {"name": "r²SCAN+U (U = 1.7 eV on Mn)", "program": "dft", "known_error": "On oxides and halides with a U in our tests, it missed measured formation enthalpies by 0.03 eV per atom and volumes by 1% on average."}, "notes": ["A learned potential took the relaxation's first steps, and DFT finished it. No distortion of lower symmetry was looked for, except any that an order of spins or orbitals brings, so the crystal may be unstable against one.", "The values with spin–orbit coupling rest on a further run, with no atom moved and the spins started along c. All the others leave it out. With Pa to Cm we haven't tested the coupling's effect on the formation energy against measurement, and it can differ much between functionals and between programs.", "The hull is built from a list of measured and predicted phases of these elements, in the same method. Most of those were relaxed by a learned potential and then loosely by DFT, which in a few left the potential's cell as it was.", "The energies of the metals with a U, and of O₂, F₂ and Cl₂, each have a shift that is fitted to measured formation enthalpies.", "In our tests on fluorides of Cr and Co, the method favoured the metal's higher valence by about 0.2 eV per metal atom, which bears on the energy above the hull.", "The formation energy is relative to Mn's fitted energy, tetragonal Pa and F₂'s fitted energy.", "Few compounds of Pa have been made, so a missing competing phase is likelier than usual.", "A partly filled 5f shell has several states in r²SCAN, and a calculation can end in one that is up to 0.1 eV per atom above the lowest, with another gap and another ranking of the magnetic orders.", "The moments on protactinium are the spins alone, without the orbital moment, which opposes the spin and is usually as large or larger. The real moments on protactinium, and their order, may be quite different, or they may vanish.", "Protactinium has no stable isotope, so this crystal is radioactive.", "With spin–orbit coupling a gap in r²SCAN+U is usually too narrow, so it needn't be nearer the real one than the gap without.", "r²SCAN+U can choose the wrong magnetic order, or give one to a crystal that really has none."], "structure": {"cell": {"a": 5.943, "c": 14.955}, "sites": [["Mn", "3a", 0, 0, 0], ["Pa", "3b", 0, 0, 0.5], ["F", "18f", 0.0079, 0.438, 0.7483]], "relaxed_in": "r²SCAN+U (U = 1.7 eV on Mn)", "before_relaxation": {"source": "a calculated one from the Alexandria database", "space_group": "R-3", "cell": {"a": 5.533, "c": 15.281}, "sites": [["Mn", "3a", 0, 0, 0], ["Pa", "3b", 0, 0, 0.5], ["F", "18f", 0.0116, 0.3808, 0.7485]]}}, "values": {"formation_energy_eV_per_atom": -3.672, "energy_above_hull_meV_per_atom": 32, "band_gap_eV": 1.75, "gap_is_direct": true, "least_direct_gap_eV": 1.75, "density_g_per_cm3": 4.36, "volume_Å3_per_atom": 19.06, "magnetic_order": "ferromagnetic", "kind_of_order_is_decided_in_this_method": true, "net_moment_μB_per_formula_unit": 6.0, "formation_energy_with_spin_orbit_eV_per_atom": -3.67, "band_gap_with_spin_orbit_eV": 1.51, "dimensions_of_bonding": 3, "is_polar": false, "nearest_neighbours_Å": {"Mn–F": 2.11, "Pa–F": 2.2}, "neighbours": {"Mn": "6 F at 2.11 Å [MnF₆ octahedron]", "Pa": "6 F at 2.20 Å [PaF₆ octahedron]", "F": "1 Mn at 2.11 Å and 1 Pa at 2.20 Å"}, "lowest_mixture_of_other_formulas": [{"formula": "PaF4", "space_group": "P2_1/c", "share_of_atoms": 0.625, "formation_energy_eV_per_atom": -4.155, "structure_is_by_analogy": true}, {"formula": "MnF2", "space_group": "P4_2/mnm", "share_of_atoms": 0.375, "formation_energy_eV_per_atom": -2.953, "structure_is_from": "the Materials Project"}], "energy_above_that_mixture_meV_per_atom": 32}, "notes_on_the_results": {"notes": ["Through its 6 F, Mn shares corners with 6 Pa. Through its 6 F, Pa shares corners with 6 Mn.", "Without a learned potential's first steps, DFT ends in a similar structure, which isn't clearly lower.", "Another structure of this formula, one from Alexandria in space group R-3 too, is level with the crystal, and its volume is about 10% smaller.", "Occupations of the d shells' natural orbitals, out of 1 for each spin, with U = 1.7 eV on Mn: Mn, majority 1.00 × 3, 0.99 × 2 and minority 0.07 × 2, 0.02 × 3.", "The band gap is direct, at the zone-boundary point k = (0, 0, 1.5). Both edges of the gap belong to the majority spin. The valence bands are as high at the zone-boundary point k = (0, 0.5, 1), to within 0.01 eV. r²SCAN puts the filled 5f levels of protactinium too high and the empty ones too low, so the real gap may be much wider than r²SCAN's, as it was by 1.5 to 2 eV in our tests of three dioxides. Here k is in the reciprocal axes of the conventional cell."]}, "run_times": {"relaxation_and_ground_state": ["The learned potential PET-OMat, first guess at the structure, which DFT may not use (8 atoms): 10 s on 4 vCPUs (Intel Xeon).", "r²SCAN+U single point, 10 runs (spin-polarised): from 16 s (8 atoms, 4×4×4 k-mesh, light settings) to 83 s (8 atoms, 320 k-points) on 4 vCPUs (Intel Xeon), summing to 6.0 min.", "r²SCAN+U single point, 12 runs (spin-polarised): from 6 s (16 atoms, 32 k-points, light settings) to 41 s (16 atoms, 160 k-points) on 16 vCPUs, summing to 4.2 min.", "r²SCAN+U relaxation, 3 runs (8 atoms, 4×4×4 k-mesh, spin-polarised): from 55 s (4 steps) to 1.9 min (9 steps) on 4 vCPUs (Intel Xeon), summing to 4.0 min.", "r²SCAN+U single point with band energies, 3 runs (8 atoms, 320 k-points, spin-polarised): from 13 s (bands at 84 k-points) to 22 s (bands at 13 k-points) on 16 vCPUs, summing to 53 s.", "r²SCAN+U single point with band energies (8 atoms, 50 k-points, bands at 15 k-points, spin-polarised): 26 s on 4 vCPUs (Intel Xeon).", "r²SCAN+U+SOC single point with band energies (8 atoms, 50 k-points, bands at 15 k-points): 2.1 min on 4 vCPUs (Intel Xeon).", "r²SCAN+U+SOC single point with band energies (8 atoms, 50 k-points, with a search for the band edges over many further k-points): 1.8 min on 16 vCPUs (Intel Xeon).", "Together these used 2.7 vCPU-hours."]}}